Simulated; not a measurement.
{"formula": "BaAg2SiSe3S", "space_group": "P1", "property": "orbital make-up of the electronic states", "method": {"name": "r²SCAN+rVV10, with Löwdin's projections of the states", "program": "our DFT code", "known_error": "In our tests on 61 crystals, our DFT code and VASP agreed within 0.05 eV on a centre and 1 point on a share nine times in ten, but another choice of orbitals often changes a share by 10 to 60% of itself, and typically moves a centre by 0.1 eV, or by 0.3 for an early metal's d and 0.7 for a metal's p."}, "notes": ["Our DFT code projects the states on free atoms' orbitals, made orthogonal by Löwdin's method, and our own script averages over energy, so counts and shares are approximate.", "A shell's centre is the mean energy of the middle 80% of its filled states, over all its element's atoms, and its marks are the means around their 10% and 90% points. Its count includes its share of the bonds, so a formally empty shell has one too.", "Energies are from the valence-band top, and states are counted down to −12 eV, or −17 for Ba 5p, Si 3p, Se 4p and S 3p. A shell may have gaps between its marks, so its centre is a mean and needn't be a level. Weight in a distant band can pull a mark far out, and the centre too.", "The shares of the highest filled and the lowest empty state are means over any states that are degenerate with them. Those within 0.3 eV can differ, since a flatter band nearby can outweigh that state.", "The empty d shell of Ba is projected on for the shares, and not for the counts.", "The d shell of Ba is wide enough to take in part of the neighbours' states, so its weight in the filled states can be too high.", "These states are calculated without spin–orbit coupling, which would split Ba 5p and Se 4p.", "The remaining notes are on the crystal's structure and ground state.", "r²SCAN+rVV10 puts Cu's and Ag's filled d levels too high, so such a compound's gap is typically 0.6 to 1.1 eV too narrow, and can close."], "caution": "Some of these results are doubtful; see the notes after them.", "structure": {"cell": {"a": 6.339, "b": 6.43, "c": 6.42, "alpha": 112.78, "beta": 114.26, "gamma": 101.07}, "sites": [["Ag", "1a", 0, 0, 0], ["Ag", "1a", 0.3669, 0.3692, 0.9712], ["Ba", "1a", 0.1791, 0.6934, 0.476], ["Si", "1a", 0.6983, 0.1868, 0.4789], ["Se", "1a", 0.3526, 0.8413, 0.1019], ["Se", "1a", 0.6511, 0.5294, 0.4799], ["Se", "1a", 0.7193, 0.2191, 0.8541], ["S", "1a", 0.0312, 0.1668, 0.4844]], "relaxed_in": "r²SCAN+rVV10", "starting_structure": "a calculated one from the Open Quantum Materials Database"}, "values": {"filled_shells": {"Ag 4d": {"electrons_per_atom": 9.8, "centre_eV": -4.36, "lower_mark_eV": -5.4, "upper_mark_eV": -2.8}, "Ba 5p": {"electrons_per_atom": 6.0, "centre_eV": -13.71, "lower_mark_eV": -14.4, "upper_mark_eV": -13.2}, "Si 3p": {"electrons_per_atom": 2.3, "centre_eV": null, "lower_mark_eV": null, "upper_mark_eV": -3.5}, "Se 4p": {"electrons_per_atom": 4.8, "centre_eV": -3.57, "lower_mark_eV": -6.3, "upper_mark_eV": -1.7}, "S 3p": {"electrons_per_atom": 4.9, "centre_eV": -3.99, "lower_mark_eV": -6.7, "upper_mark_eV": -1.9}}, "shares_within_0.3_eV_of_the_valence_band_top_percent": {"Se 4p": 56, "Ag 4d": 24, "S 3p": 14, "Si 3p": 1, "the rest": 5}, "shares_within_0.3_eV_of_the_conduction_band_bottom_percent": {"Se 4p": 11, "Ba 5d": 4, "Ag 4d": 4, "S 3p": 3, "the rest": 77}, "shares_of_the_highest_filled_state_percent": {"Se 4p": 58, "Ag 4d": 24, "S 3p": 15, "the rest": 3}, "shares_of_the_lowest_empty_state_percent": {"Se 4p": 8, "Ag 4d": 5, "Ba 5d": 2, "S 3p": 2, "the rest": 83}}, "ground_state": {"method": "r²SCAN+rVV10", "program": "our DFT code", "energy_above_hull_meV_per_atom": 8, "magnetic_order": "none"}, "notes_on_the_results": {"notes": ["Part of Si 3p lies far down, among the s bands, which pull its lower mark down to −14.2 eV, and can pull its centre too, which comes out at −7.53 eV, so neither is given as a value.", "The highest energy at which Ba 5p holds most of the states is −12.99 eV, and the next band begins 4.55 eV above that.", "The rest of the states lies in shells that aren't named, such as most elements' outer s, or in no orbital, as between the atoms. At the conduction-band bottom it is so large that the named shells are a poor description. Most metals' empty p shells aren't projected on, so their neighbours' counts and shares take in part of that weight."]}, "run_times": {"this_property": ["Our DFT code, r²SCAN+rVV10 single point with density of states, 2 runs (8 atoms, 6×6×6 k-mesh, 11×11×11 k-mesh for the density of states): 81 to 86 s each on 16 vCPUs (AMD EPYC).", "Of these, the runs added for the analysis of the shells (methods run: r²SCAN+rVV10) used 23 vCPU-minutes.", "Of these, the runs added for the analysis of the band edges (methods run: r²SCAN+rVV10) used 22 vCPU-minutes.", "A calculation may also rest on runs that weren't added for it."]}}